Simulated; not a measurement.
{"formula": "Ga3O3(AsO4)", "space_group": "R3m", "property": "second-order optical susceptibility", "method": {"name": "r²SCAN perturbation theory to third order, for the electrons at low frequency with the ions held", "program": "The DFT code, with our own scripts for the figures over directions", "known_error": "In our tests on 17 crystals with gaps over 1.5 eV in r²SCAN, a main entry was typically 15% from the one measured with infrared light and at worst 3 times it, in NaNO₂, and small entries were far rougher."}, "notes": ["The response has local fields but no excitons, and keeps r²SCAN's own gap, which is about 3.4 eV on its k-mesh, though a mesh can miss the band edges.", "d is half of χ⁽²⁾, in Voigt's notation with x along a and z along c. Symmetry, and Kleinman's at low frequency, gives the entries that aren't listed, and all change sign in the inverted crystal.", "A powder's d is Kurtz and Perry's root mean square over orientations, which ignores phase matching. The largest d is a size, without its sign.", "Miller's ratio is the powder's d over the cube of the mean linear susceptibility.", "The remaining notes are on the crystal's structure and ground state.", "The gap in r²SCAN is typically 20 to 30% too narrow, by our tests."], "structure": {"cell": {"a": 8.02, "c": 6.842}, "sites": [["Ga", "9b", 0.1281, 0.8719, 0], ["As", "3a", 0, 0, 0.5887], ["O", "3a", 0, 0, 0.8407], ["O", "9b", 0.2064, 0.7936, 0.7751], ["O", "9b", 0.2168, 0.7832, 0.2048]], "relaxed_in": "r²SCAN", "starting_structure": "a calculated one, made by putting other elements into a structure from the Materials Project or the Crystallography Open Database and relaxing it with the learned potential PET-OMat"}, "values": {"powder_d_pm_per_V": 0.43, "largest_d_with_pump_and_harmonic_polarised_alike_pm_per_V": 0.68, "light_polarised_for_that_d": "along c", "d_pm_per_V": {"d33": 0.68, "d31": -0.41, "d22": -0.18}, "refractive_indices_for_light_polarised": {"across c": 1.864, "along c": 1.855}, "miller_ratio_pm_per_V": 0.029}, "ground_state": {"method": "r²SCAN", "program": "dft", "energy_above_hull_meV_per_atom": 16, "magnetic_order": "none"}, "run_times": {"this_property": ["r²SCAN DFPT Raman tensors and χ⁽²⁾ with their ground state (11 atoms, 3×3×3 k-mesh, 5×5×5 k-mesh for the density and further k-points of its own for the field's response): 3.1 min on 16 vCPUs (Intel Xeon)."]}}